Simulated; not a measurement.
{"formula": "SrHfWO6", "space_group": "P-31c", "property": "lattice thermal conductivity", "of": {"temperature_K": 600}, "method": {"name": "the phonons' Boltzmann equation with three-phonon, four-phonon and isotope scattering, and wave-like tunnelling between branches, on forces from r²SCAN", "program": "The DFT code, phono3py 4.13 and FourPhonon 1.3, with our own scripts for the force constants", "known_error": "In our test of r²SCAN near 300 K on 7 crystals with such strongly damped phonons, it was typically a factor of 1.4 from the measured value, and mostly too low."}, "notes": ["The crystal is taken as perfectly ordered, and any mixing of its elements on one kind of site, as in a solid solution, would usually lower the conductivity, and greatly if their masses differ widely.", "The conductivity is a mean over directions, for the perfect lattice as it is at 0 K, whether or not that survives to this temperature.", "The force constants were fitted to the forces in 78 randomly displaced supercells, with Born charges found by perturbation theory with r²SCAN.", "The strongest bonds set the cubic forces' share, which says little of a loosely held atom.", "The carriers' medians are weighted by the heat that each mode carries, and that of the free path needn't be the product of the other two. These medians follow whichever modes still carry the heat, so more scattering can raise them.", "Branches are counted from the lowest at each wavevector.", "The phonons' mesh has 405 wavevectors, and a listed mode's share of the heat is that of all its equivalent wavevectors together. The modes nearest Γ also stand for the longer waves that the mesh misses, so their shares, and those of the lowest frequencies, depend on the mesh.", "Tunnelling between branches is in the conductivity, and is left out of the shares of the heat and of the medians.", "Wavevectors q are in the reciprocal axes of the conventional cell.", "The values leave out spin–orbit coupling.", "The remaining notes are on the crystal's structure and ground state.", "In a wide-gap oxide of Ti, V, Nb, Ta, Mo or W, the gap in r²SCAN is typically 0 to 15% below the measured edge of absorption, by our tests."], "caution": "Some of these results are doubtful; see the notes after them.", "structure": {"cell": {"a": 5.354, "c": 10.536}, "sites": [["Sr", "2b", 0, 0, 0], ["Hf", "2c", "1/3", "2/3", 0.25], ["W", "2d", "2/3", "1/3", 0.25], ["O", "12i", 0.021, 0.3894, 0.6467]], "relaxed_in": "r²SCAN", "starting_structure": "a calculated one from the Alexandria database"}, "values": {"conductivity_W_per_m_K": 2.1, "conductivity_by_axis_W_per_m_K": {"a": 2.4, "b": 2.4, "c": 1.4}, "isotopically_pure_conductivity_W_per_m_K": 2.1, "conductivity_in_100_nm_grains_W_per_m_K": 1.8, "conductivity_by_axis_within_one_100_nm_grain_W_per_m_K": {"a": 2.0, "b": 2.0, "c": 1.2}, "frequency_below_which_heat_is_carried_in_100_nm_grains_cm-1": {"50%": 54, "90%": 203}, "percent_of_heat_by_the_lowest_three_branches_in_100_nm_grains": 49, "lattice_thermal_diffusivity_mm2_per_s": 0.78, "isochoric_heat_capacity_MJ_per_m3_K": 2.63, "heat_carriers": {"median_free_path_nm": 12, "median_speed_km_per_s": 2.3, "median_lifetime_ps": 4.3, "percent_of_heat_capacity_that_carries_half_the_heat": 0.84}, "frequency_below_which_heat_is_carried_cm-1": {"50%": 49, "90%": 154}, "percent_of_heat_by_frequency_cm-1": {"0 to 50": 51, "50 to 100": 32, "100 to 150": 7, "150 to 200": 2, "200 to 250": 2, "250 to 300": 1, "over 300": 5}, "percent_of_heat_by_branch": {"1": 19, "2": 19, "3": 17, "4": 5, "5": 2, "6": 2, "7 to 54": 34}, "modes_that_carry_the_most_heat": [{"branch": 3, "at": "q = (1/9, 0, 0)", "equivalent_wavevectors": 6, "frequency_cm-1": 46, "speed_km_per_s": 5.7, "lifetime_ps": 10, "percent_of_heat": 9.5}, {"branch": 1, "at": "q = (1/9, 0, 1/5)", "equivalent_wavevectors": 12, "frequency_cm-1": 23, "speed_km_per_s": 2.4, "lifetime_ps": 21, "percent_of_heat": 5.7}, {"branch": 2, "at": "q = (1/9, 0, 1/5)", "equivalent_wavevectors": 12, "frequency_cm-1": 26, "speed_km_per_s": 2.9, "lifetime_ps": 14, "percent_of_heat": 5.3}, {"branch": 3, "at": "q = (0, 0, 1/5)", "equivalent_wavevectors": 2, "frequency_cm-1": 23, "speed_km_per_s": 3.6, "lifetime_ps": 42, "percent_of_heat": 4.1}, {"branch": 2, "at": "q = (1/9, 0, 0)", "equivalent_wavevectors": 6, "frequency_cm-1": 24, "speed_km_per_s": 2.9, "lifetime_ps": 12, "percent_of_heat": 2.9}, {"branch": 8, "at": "q = (1/9, 1/9, 0)", "equivalent_wavevectors": 6, "frequency_cm-1": 78, "speed_km_per_s": 5.2, "lifetime_ps": 4.7, "percent_of_heat": 2.6}, {"branch": 4, "at": "q = (1/9, 0, 1/5)", "equivalent_wavevectors": 12, "frequency_cm-1": 50, "speed_km_per_s": 3.6, "lifetime_ps": 3.8, "percent_of_heat": 2.4}, {"branch": 7, "at": "q = (1/9, 1/9, 1/5)", "equivalent_wavevectors": 6, "frequency_cm-1": 74, "speed_km_per_s": 4.6, "lifetime_ps": 5.1, "percent_of_heat": 2.0}], "heat_capacity_weighted_anharmonic_linewidth_percent_of_frequency": 6.2, "cubic_forces_at_classical_thermal_displacements_percent_of_harmonic": 21, "four_phonon_percent_of_heat_carrying_phonons_scattering": 12, "tunnelling_percent_of_conductivity": 23}, "ground_state": {"method": "r²SCAN", "program": "dft", "energy_above_hull_meV_per_atom": 101, "magnetic_order": "none"}, "notes_on_the_results": {"notes": ["The conductivity would be 11% higher without four-phonon scattering, and 1% higher in the relaxation-time approximation.", "Our own correction for the longest sound waves, which phono3py's mesh samples poorly, gives 11% of the conductivity.", "The grains' walls are taken to scatter every phonon. The conductivity in grains includes 0.48 W/(m K) of tunnelling, which was calculated again with the walls' scattering added to the modes' widths. The values by axis within one grain include tunnelling.", "Tunnelling isn't calculated again for the mean values without four-phonon scattering and with one isotope of each element, but is held at 0.48 W/(m K).", "By the fitted force constants, the lowest optical mode at Γ is 54 cm⁻¹, moving the atoms mostly along c, with 66% of its kinetic energy on Hf and 32% on W; and the lowest mode of the waves that double the cell, at M, is 30 cm⁻¹, with 41% of its kinetic energy on Sr, 32% on Hf, 17% on W and 10% on O. Under 40 cm⁻¹ the fit can be off by tens of cm⁻¹, and can hide a weak instability. A mode can be low because its atoms are heavy, so these shares needn't show which atom is held most loosely.", "At 600 K its phonons are strongly damped. Heat then also shifts their frequencies, which is left out, and can change the value by a third or more.", "A separate calculation of its harmonic spectrum, by frozen waves, found no imaginary mode at its own wavevectors."]}, "run_times": {"this_property": ["Drawing of randomly displaced supercells: 2 s on 4 vCPUs (AMD EPYC).", "r²SCAN single point, 42 runs: from 13 s (54 atoms, 3 k-points) to 38 s (90 atoms, 2 k-points) on 4 vCPUs (AMD EPYC), summing to 16 min.", "r²SCAN single point, 40 runs: from 9 s (72 atoms, 6 k-points) to 28 s (90 atoms, 2×2×2 k-mesh) on 16 vCPUs, summing to 10 min.", "r²SCAN DFPT permittivity and Born charges with their ground state (18 atoms, 48 k-points, further k-points of its own for the field's response): 19 s on 16 vCPUs (AMD EPYC).", "phono3py and FourPhonon, phonon Boltzmann transport with three-phonon scattering and randomly sampled four-phonon processes, after a fit of force constants to given forces (18 atoms, 405 three-phonon q-points): 4.3 min on 16 vCPUs (AMD EPYC).", "Together these used 5.1 vCPU-hours."]}}